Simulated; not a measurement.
{"formula": "Na2TaVSe4", "space_group": "P-6m2", "property": "magnetic ground state among collinear orders", "method": {"name": "r²SCAN", "program": "dft", "known_error": "On metals of V to Ni other than oxides and halides in our tests, it told rightly whether a magnet has a net moment or is an antiferromagnet in 82 of 96, made strong magnets' net moments 14% too large on average, and gave moments to 13 of 22 that have no magnetic order. Its competing phases and elements may have used any of our builds. Put on one zero, their energies agreed within 0.13 meV per atom in nine of ten, but about one magnetic run in fifty ended in another state."}, "notes": ["The moments are spins alone, and a site's is that within a sphere whose radius is about 0.4 of its atom's shortest bond.", "A label such as Se2 counts that element's sites, in the structure's order.", "The values with spin–orbit coupling rest on a further run, with no atom moved and the spins started along c. All the others leave it out.", "Plain r²SCAN's moments in the antiferromagnetic metals that we tested were about right where the measured ones are large, but 1 to 2 μB too high where those are about 2 μB or less. Plain r²SCAN also gives moments, small or large, to many metals that have no magnetic order."], "caution": "Some of these results are doubtful; see the notes after them.", "structure": {"cell": {"a": 3.563, "c": 14.701}, "sites": [["Na", "2g", 0, 0, 0.2537], ["Ta", "1a", 0, 0, 0], ["V", "1b", 0, 0, 0.5], ["Se", "2h", "1/3", "2/3", 0.111], ["Se", "2i", "2/3", "1/3", 0.3945]], "relaxed_in": "r²SCAN", "starting_structure": "a calculated one from the Open Quantum Materials Database"}, "values": {"magnetic_order": "antiferromagnetic", "kind_of_order_is_decided_in_this_method": true, "net_moment_μB_per_formula_unit": 0.0, "site_moments_μB": {"V": [1.7, -1.7], "Se2": [0.03, -0.03]}, "with_spin_orbit": {"sizes_of_spin_moments_μB": {"V": 1.71}}, "without_it_on_the_same_k_points": {"sizes_of_spin_moments_μB": {"V": 1.7}}, "list_of_orders_from_another_structure_or_filling": [{"order": "the ground state's order (spins opposed in 2/3 of the V–V pairs at 3.59 Å, 1/3 at 6.22 Å and none at 14.65 Å)", "energy_meV_per_magnetic_atom": -163}, {"order": "spins opposed in 2/3 of the V–V pairs at 3.59 Å, 2/3 at 6.22 Å and none at 14.65 Å", "energy_meV_per_magnetic_atom": -127}, {"order": "spins opposed in 2/3 of the V–V pairs at 3.59 Å, 2/3 at 6.22 Å and all at 14.65 Å", "energy_meV_per_magnetic_atom": -127}, {"order": "spins opposed in 1/3 of the V–V pairs at 3.59 Å, 2/3 at 6.22 Å and none at 14.65 Å", "energy_meV_per_magnetic_atom": -107}, {"order": "parallel spins", "energy_meV_per_magnetic_atom": 0}]}, "ground_state": {"method": "r²SCAN", "program": "dft", "energy_above_hull_meV_per_atom": 49}, "notes_on_the_results": {"notes": ["By their coarse meshes of k-points, the list's energies can be several meV off.", "The runs in the list of orders had another structure, spin state or filling of the orbitals than the ground state, so their energies don't measure the coupling of its spins.", "Spins are opposed in 2/3 of the V–V pairs at 3.56 Å. The spins form (110) layers 1.8 Å apart, two up and two down.", "This is the lowest state found from 11 collinear starts. The list's distances and energies, per V, are from rougher runs with fewer k-points, on the structure to which parallel spins first relaxed. With the two compared states relaxed and with the full k-points, this state lies 141 meV per V below parallel spins. The list leaves out further states, from +0.1 up.", "Parallel spins gain 35 meV per V on leaving the crystal's symmetry, under which the electrons share a degenerate level's orbitals equally. That comes from filling some of those orbitals rather than others, together with the distortion, and mostly from the filling if the atoms hardly move. The comparison of the orders allows for it.", "In its magnetic order, a distortion shifts atoms by up to 0.02 Å, which is averaged out in the structure that is given.", "The ground state's bands, in r²SCAN, touch or overlap only slightly, and that functional can close a real gap.", "Spin–orbit coupling takes the ground state's density of states at the Fermi level from 0.17 to 0.12 per eV per atom."]}}